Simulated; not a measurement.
{"formula": "LuPu2O6", "space_group": "Immm", "property": "relaxed structure and formation energy", "method": {"name": "r²SCAN+U (U = 1 eV on Pu)", "program": "dft", "known_error": "On 18 oxides and halides of Np and Pu in our tests, each left out of the fit of its elements' energies, it missed measured formation enthalpies by 0.04 eV per atom on average, but, partly against estimated enthalpies, it put some halides 0.05 to 0.27 too low."}, "notes": ["A learned potential took the relaxation's first steps, and DFT finished it. No distortion of lower symmetry was looked for, except any that an order of spins or orbitals brings, so the crystal may be unstable against one.", "The values with spin–orbit coupling rest on a further run, with no atom moved and the spins started along c. All the others leave it out.", "The hull is built from a list of measured and predicted phases of these elements, in the same method. Most of those were relaxed by a learned potential and then loosely by DFT, which in a few left the potential's cell as it was.", "The energies of the metals with a U, and of O₂, F₂ and Cl₂, each have a shift that is fitted to measured formation enthalpies.", "The density takes Pu's mass number as 244.", "A label such as O1 counts that element's sites, in the structure's order.", "The formation energy is relative to hcp Lu (ferromagnetic in r²SCAN, unlike the real metal; the moments lower that metal by about 25 meV per Lu atom), Pu's fitted energy and O₂'s fitted energy.", "Our list of phases has no other structure of this formula, so none was compared.", "The moments on plutonium are the spins alone, without the orbital moment, which opposes the spin and is usually as large or larger. The real moments on plutonium, and their order, may be quite different, or they may vanish.", "Plutonium has no stable isotope, so this crystal is radioactive.", "The formation energy isn't corrected for spin–orbit coupling.", "r²SCAN+U can choose the wrong magnetic order, or give one to a crystal that really has none."], "caution": "Some of these results are doubtful; see the notes after them.", "values": {"formation_energy_eV_per_atom": -3.514, "energy_above_hull_meV_per_atom": 3, "band_gap_eV": 0.0, "states_at_fermi_level_per_eV_per_atom": 0.12, "unenhanced_sommerfeld_coefficient_mJ_per_K2_per_mol_of_atoms": 0.28, "density_g_per_cm3": 11.17, "volume_Å3_per_atom": 12.54, "magnetic_order": "ferromagnetic", "kind_of_order_is_decided_in_this_method": true, "net_moment_μB_per_formula_unit": 7.0, "band_gap_with_spin_orbit_eV": 0.0, "states_at_fermi_level_with_spin_orbit_per_eV_per_atom": 0.13, "dimensions_of_bonding": 3, "is_polar": false, "nearest_neighbours_Å": {"Pu–O": 2.26, "Lu–O": 2.31}, "neighbours": {"Lu": "8 O (4 at 2.31 and 4 at 2.33 Å) [LuO₈ cube]", "Pu": "8 O (2 at 2.26, 2 at 2.29 and 4 at 2.31 Å) [PuO₈ cube]", "O1": "2 Pu at 2.26 Å and 2 Lu at 2.33 Å", "O2": "3 Pu (1 at 2.29 and 2 at 2.31 Å) and 1 Lu at 2.31 Å"}, "shortest_distances_of_other_pairs_Å": {"Pu–Pu": 3.69, "Lu–Pu": 3.73, "Lu–Lu": 3.81}, "lowest_mixture_of_other_formulas": [{"formula": "Lu3Pu4O14", "space_group": "C2/m", "share_of_atoms": 0.778, "formation_energy_eV_per_atom": -3.49, "structure_is_by_analogy": true}, {"formula": "PuO2", "space_group": "Fm-3m", "share_of_atoms": 0.222, "formation_energy_eV_per_atom": -3.613, "structure_is_from": "the Materials Project"}], "energy_above_that_mixture_meV_per_atom": 3}, "structure": {"cell": {"a": 3.809, "b": 5.314, "c": 11.155}, "sites": [["Lu", "2a", 0, 0, 0], ["Pu", "4i", 0, 0, 0.3344], ["O", "4h", 0, 0.2461, 0.5], ["O", "8l", 0, 0.2529, 0.1686]], "relaxed_in": "r²SCAN+U (U = 1 eV on Pu)", "before_relaxation": {"source": "a guess, made by putting other elements into another crystal's structure, and relaxing or resizing it with learned potentials", "space_group": "Immm", "cell": {"a": 3.77, "b": 5.304, "c": 11.198}, "sites": [["Lu", "2a", 0, 0, 0], ["Pu", "4i", 0, 0, 0.3355], ["O", "4h", 0, 0.2471, 0.5], ["O", "8l", 0, 0.2518, 0.168]]}}, "notes_on_the_results": {"notes": ["The states at the Fermi level are averaged over about 0.1 eV. Its bands overlap so little that this average may be what gives it most of them, so they and the Sommerfeld coefficient are only rough.", "Through its 8 O, Lu shares edges with 2 Lu and 10 Pu. Through its 8 O, Pu shares edges with 5 Lu and 7 Pu.", "The relaxed crystal is itself among the listed phases, one built by analogy with a form of YU₂O₆.", "An order of the f orbitals strains the crystal by up to 1.0% and shifts atoms by up to 0.01 Å, which is averaged out in the structure that is given. Before that averaging, Pu has 8 O at 2.24 to 2.32 Å.", "Occupations of the f shells' natural orbitals, out of 1 for each spin, with U = 1 eV on Pu: Pu, majority 0.99 × 2, 0.98, 0.74, 0.23, 0.15, 0.14 and minority 0.18, 0.09, 0.08 × 2, 0.05, 0.04 × 2. These 5f orbitals are found without spin–orbit coupling, which would mix them, so the real states are combinations of them.", "The electrons with a U may settle in several states, and this is the lowest that a search found in this cell. The orbitals with a U have less symmetry than the starting structure, and the atoms were free to follow.", "It has no gap, as the valence and conduction bands overlap, by at least 0.12 eV.", "With spin–orbit coupling it has no gap, as the valence and conduction bands, of both spins together, overlap by at least 0.02 eV. Without it there is none, as they overlap by at least 0.12 eV. The two overlaps come from different k-points, so a change in them needn't all be the coupling's.", "The crystal comes out as a metal with its U, which suits insulators: a U favours moments, and an order of charges or orbitals that would open a gap can be missed."]}, "run_times": {"relaxation_and_ground_state": ["The learned potential PET-OMat, first guess at the structure, which DFT may not use (9 atoms): 10 s on 4 vCPUs (Intel Xeon).", "r²SCAN+U single point, 9 runs (9 atoms, spin-polarised): from 26 s (48 k-points, light settings) to 10 min (243 k-points, light settings) on 4 vCPUs, summing to 18 min.", "r²SCAN+U single point, 15 runs (spin-polarised): from 32 s (9 atoms, 324 k-points, light settings) to 3.3 min (18 atoms, 144 k-points, light settings) on 16 vCPUs, summing to 26 min.", "r²SCAN+U search for the lowest filling of the orbitals, 3 runs (9 atoms, spin-polarised, light settings): from 31 s (36 k-points) to 5.9 min (32 k-points) on 4 vCPUs (Intel Xeon), summing to 9.5 min.", "r²SCAN+U relaxation, 5 runs (spin-polarised): from 2.8 min (9 atoms, 360 k-points, 8 steps) to 7.7 min (18 atoms, 480 k-points, 5 steps) on 16 vCPUs (Intel Xeon), summing to 20 min.", "r²SCAN+U single point with band energies, 4 runs (9 atoms, 960 k-points, spin-polarised): from 77 s (bands at 28 k-points) to 2.8 min (bands at 524 k-points) on 16 vCPUs (Intel Xeon), summing to 7.9 min.", "r²SCAN+U single point with density of states (9 atoms, 243 k-points, 1,944-point k-mesh for the density of states, spin-polarised): 66 s on 16 vCPUs (Intel Xeon).", "r²SCAN+U+SOC single point with density of states (9 atoms, 243 k-points, 1,944-point k-mesh for the density of states): 9.4 min on 16 vCPUs (Intel Xeon).", "r²SCAN+U+SOC single point with band energies (9 atoms, 243 k-points, bands at 19 k-points): 3.0 min on 16 vCPUs (Intel Xeon).", "Together these used 20 vCPU-hours."]}}